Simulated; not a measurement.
{"formula": "Sc2Pd9Bi", "space_group": "P4/mmm", "property": "electric field gradients and quadrupole couplings", "method": {"name": "r²SCAN", "program": "our DFT code", "known_error": "In our tests on 74 crystals, 83 quadrupole couplings of various elements lay typically 10% from the measured ones, and within 25% four times in five, though small ones can be far off."}, "notes": ["The gradients are for atoms at rest. Vzz is the tensor's principal value of largest size. A coupling is the size of eQVzz/h, for the isotope's tabulated quadrupole moment Q (Stone, IAEA, INDC(NDS)-0833, 2021, and for Bi arXiv:2503.19488). A site's number counts its element's sites in the structure's order. The gradients are calculated with harder PAW data than usual, which can change the gradients at elements other than Bi by about a tenth.", "Spin–orbit coupling is left out, which can move the gradients at and beside Bi. In our tests it moved some heavy elements' by next to nothing, and Bi's in Bi₂Se₃ by over half."], "caution": "Some of these results are doubtful; see the notes after them.", "structure": {"cell": {"a": 4.012, "c": 12.062}, "sites": [["Sc", "2g", 0, 0, 0.34], ["Pd", "1c", 0.5, 0.5, 0], ["Pd", "2e", 0, 0.5, 0.5], ["Pd", "2h", 0.5, 0.5, 0.3347], ["Pd", "4i", 0, 0.5, 0.1739], ["Bi", "1a", 0, 0, 0]], "relaxed_in": "r²SCAN", "starting_structure": "a calculated one from the Alexandria database"}, "values": {"sites": {"Sc": {"Vzz_1e21_V_per_m2": 0.29, "asymmetry": 0.0, "isotope": "45Sc", "quadrupole_coupling_size_MHz": 1.52, "highest_NQR_line_MHz": 0.325}, "Pd1": {"Vzz_1e21_V_per_m2": -9.43, "asymmetry": 0.0, "isotope": "105Pd", "quadrupole_coupling_size_MHz": 150, "highest_NQR_line_MHz": 45.1}, "Pd2": {"Vzz_1e21_V_per_m2": -9.35, "asymmetry": 0.23, "isotope": "105Pd", "quadrupole_coupling_size_MHz": 149, "highest_NQR_line_MHz": 44.3}, "Pd3": {"Vzz_1e21_V_per_m2": -8.14, "asymmetry": 0.0, "isotope": "105Pd", "quadrupole_coupling_size_MHz": 130, "highest_NQR_line_MHz": 39.0}, "Pd4": {"Vzz_1e21_V_per_m2": -9.23, "asymmetry": 0.01, "isotope": "105Pd", "quadrupole_coupling_size_MHz": 147, "highest_NQR_line_MHz": 44.2}, "Bi": {"Vzz_1e21_V_per_m2": 9.69, "asymmetry": 0.0, "Vzz_axis": "along c", "isotope": "209Bi", "quadrupole_coupling_size_MHz": 98.8, "highest_NQR_line_MHz": 16.5}}}, "ground_state": {"method": "r²SCAN", "program": "our DFT code", "energy_above_hull_meV_per_atom": 0, "magnetic_order": "none"}, "notes_on_the_results": {"notes": ["By Löwdin's projections, Bi's p orbital along the axis of Vzz holds 0.99 electrons, and the two across it 1.01 each on average. These counts move charge from anions to cations, so they compare only between sites with like neighbours, and to about 0.03 electron. In our tests an imbalance of under 0.2 electron followed the gradient poorly.", "The gradient at Pd1, Pd2, Pd3 and Pd4 is what is left of large parts that cancel. In our repeats of gradients over 0.3 × 10²¹ V/m² that passed our other checks, our DFT code's and VASP's sizes differed by over a quarter at 3 of 36 sites of Pd and 12 of 55 of Pt.", "At Sc, Pd1, Pd2, Pd3 and Pd4, a coarser mesh of k-points may change the gradient by up to a quarter, or by 0.04 × 10²¹ V/m² where it is small."]}, "run_times": {"this_property": ["Our DFT code, r²SCAN single point with electric field gradients (12 atoms, 968 k-points, 800 eV cutoff): 39 s on 16 vCPUs (AMD EPYC).", "Our DFT code, r²SCAN single point with electric field gradients (12 atoms, 432 k-points, 800 eV cutoff): 72 s on 4 vCPUs (AMD EPYC).", "Our DFT code, r²SCAN single point (12 atoms, 432 k-points): 35 s on 4 vCPUs (AMD EPYC).", "Together these used 18 vCPU-minutes."]}}